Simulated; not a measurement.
{"formula": "YIr2GaSi", "space_group": "P4/nmm", "property": "plasma frequency and Fermi velocity", "method": {"name": "r²SCAN", "program": "The DFT code and BoltzTraP2 26.3.1", "known_error": "In our tests on 28 metals, its plasma frequencies missed the measured ones by 13% in the median and were mostly too high, most of all in the magnets Fe and FeSn, at 1.7 and 2.6 times the measured."}, "notes": ["BoltzTraP2 interpolated the bands from 135 irreducible k-points. The sums over the Fermi surface are at 300 K, without spin–orbit coupling. The plasma frequency is Drude's, unscreened. All electrons are taken to have one mean free path λ, which isn't calculated. Correlations that make electrons heavier are left out."], "structure": {"origin_choice": 2, "cell": {"a": 4.087, "c": 10.244}, "sites": [["Y", "2c", 0.25, 0.25, 0.2462], ["Ir", "2a", 0.75, 0.25, 0], ["Ir", "2c", 0.25, 0.25, 0.6467], ["Ga", "2b", 0.75, 0.25, 0.5], ["Si", "2c", 0.25, 0.25, 0.8754]], "relaxed_in": "r²SCAN", "starting_structure": "a calculated one, made by putting other elements into a structure from the Materials Project or the Crystallography Open Database and relaxing it with the learned potential PET-OMat"}, "values": {"plasma_frequency_eV": 4.42, "rms_fermi_velocity_1e5_m_per_s": 4.86, "resistivity_times_mean_free_path_1e-16_ohm_m2": 13.3, "lowest_plasma_frequency_eV": 3.85, "highest_plasma_frequency_eV": 4.68, "resistivity_times_mean_free_path_along_best_axis_1e-16_ohm_m2": 12.1, "resistivity_times_mean_free_path_along_worst_axis_1e-16_ohm_m2": 16.6}, "ground_state": {"method": "r²SCAN", "program": "dft", "energy_above_hull_meV_per_atom": 0, "magnetic_order": "none"}, "notes_on_the_results": {"notes": ["The plasma frequency is 4.68 eV in the ab plane and 3.85 along c, with a root mean square of 4.42. On their own k-mesh, these sums have 0.54 states per eV and atom at the Fermi level.", "The resistivity times λ is 12.1 × 10⁻¹⁶ Ω m² in the ab plane and 16.6 along c, with a harmonic mean of 13.3."]}, "run_times": {"this_property": ["r²SCAN single point with band energies (10 atoms, 256 k-points, bands at 56 k-points): 15 s on 4 vCPUs (AMD EPYC).", "r²SCAN single point with band energies, 2 runs (10 atoms, 256 k-points): 8 s (bands at 135 k-points) and 14 s (bands at 320 k-points) on 16 vCPUs (AMD EPYC).", "BoltzTraP2, band interpolation and Boltzmann transport, 2 runs (10 atoms, 7 bands): 5 s (56 irreducible k-points) and 5 s (135 irreducible k-points) on 4 vCPUs (Intel Xeon).", "Together these used 7.5 vCPU-minutes."]}}